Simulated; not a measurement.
{"formula": "VAl12", "space_group": "Im-3", "property": "plasma frequency and Fermi velocity", "method": {"name": "r²SCAN", "program": "The DFT code and BoltzTraP2 26.3.1", "known_error": "In our tests on 28 metals, its plasma frequencies missed the measured ones by 13% in the median and were mostly too high, most of all in the magnets Fe and FeSn, at 1.7 and 2.6 times the measured."}, "notes": ["BoltzTraP2 interpolated the bands from 396 irreducible k-points. The sums over the Fermi surface are at 300 K, without spin–orbit coupling. The plasma frequency is Drude's, unscreened. All electrons are taken to have one mean free path λ, which isn't calculated. Correlations that make electrons heavier are left out.", "These are the figures of the magnetic order that is given, and can change much with that order.", "The remaining notes are on the crystal's structure and ground state.", "r²SCAN can give a metal moments that are too large, or that the real one lacks, and can choose the wrong order."], "values": {"plasma_frequency_eV": 4.09, "rms_fermi_velocity_1e5_m_per_s": 5.14, "resistivity_times_mean_free_path_1e-16_ohm_m2": 16.5, "spin_polarisation_of_current_percent": -8}, "structure": {"cell": {"a": 7.524}, "sites": [["V", "2a", 0, 0, 0], ["Al", "24g", 0, 0.1863, 0.3066]], "relaxed_in": "r²SCAN", "starting_structure": "a calculated one, made by putting other elements into a structure from the Materials Project or the Crystallography Open Database and relaxing it with the learned potential PET-OMat"}, "ground_state": {"method": "r²SCAN", "program": "dft", "energy_above_hull_meV_per_atom": 35, "magnetic_order": "ferromagnetic"}, "notes_on_the_results": {"notes": ["The mean plasma frequency is 2.77 eV for the majority spin and 3.01 eV for the minority spin, which add in squares. In these sums the two spins have 0.12 and 0.28 states per eV and atom, with root-mean-square velocities of 6.41 and 4.50 × 10⁵ m/s. With one relaxation time, the current's spin polarisation is 8%, in favour of the minority spin."]}, "run_times": {"this_property": ["r²SCAN single point with band energies, 7 runs (13 atoms, 8×8×8 k-mesh, spin-polarised): from 10 s (bands at 24 k-points) to 22 s (bands at 320 k-points) on 16 vCPUs (AMD EPYC), summing to 1.9 min.", "BoltzTraP2, band interpolation and Boltzmann transport, 4 runs (13 atoms): from 7 s (10 bands, 148 irreducible k-points) to 10 s (11 bands, 396 irreducible k-points) on 4 vCPUs (AMD EPYC), summing to 33 s.", "Together these used 33 vCPU-minutes."]}}